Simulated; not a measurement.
{"reaction": "[VOF(OH)(H₂O)₃]⁺ + H⁺ + e⁻ ⇌ [VOF(H₂O)₄]⁺", "what": "Reduction of V(V) with 1 × fluoride, at a net charge of +1, to V(IV), with a proton for each electron", "ligand": {"name": "fluoride", "as_a_neutral_molecule": "HF", "SMILES_without_its_movable_protons,_and_with_its_donors_numbered": "[F-:1]"}, "about": "An equilibrium in water at 25 °C and infinite dilution, of the sort that decides what wet etches, cleans and polishes dissolve and keep in solution. A complex here has one central atom, and is given in its lowest form found, with whatever number of bound waters that has. Ions and ligands are crossed to fill series, so many of these species would really precipitate, polymerise or react further, or form too slowly to be seen, and none of that is considered.", "series": ["Reduction of M(V) with 1 × fluoride, at a net charge of +1, to M(IV), with a proton for each electron", "Reduction of V(V) with 1 × L, at a net charge of +1, to V(IV), with a proton for each electron", "Reduction of V(V) with n × fluoride, at a net charge of +1, to V(IV), with a proton for each electron", "Reduction of V(V) with 1 × fluoride, at a net charge of q, to V(IV), with a proton for each electron"], "method": {"solvent": "There are two models of the water, both inside a continuum. The fuller one gives each solute 12 explicit outer waters, beyond any that are bound to its centre. The other has no outer waters. The continuum has no hydrogen bonds, and hydrates small or highly charged ions too weakly, so without outer waters a reaction that neutralises charge is often too favourable by many powers of ten.", "structures": "The learned potential OrbMol-v2, with a cheap continuum and corrections from DFT, searched the number of bound waters, the donors, the protons' places, the shape and the conformation. The lowest forms were then relaxed in B3LYP-D4 by PySCF, in C-PCM water with SMD's radii, with def2-SVP on H to F, def2-TZVP on heavier atoms (less the main groups' f functions), and diffuse functions on N, chalcogens and halogens. They were ranked by their free energy in ωB97M-V, the main method, less 8 kJ/mol for each bound water, which is our estimate of its gain from outer waters. The lowest was given outer waters, as were any close second and any likely form with one or two more bound waters, which may last only among outer ones. The lowest of those was then taken, by that method and the potential's vibrations, or by DFT's own where those were in doubt. It's used in every method. The model with no outer waters uses the form from which that cluster was begun, which needn't be its own lowest. Except under its clusters, a species is described below as it is with no outer waters.", "outer_waters": "The learned potential searched about 250 arrangements of the outer waters on that form, and B3LYP-D4 relaxed the whole of the likeliest cluster in which the solute keeps its protons and ligands. Its vibrations are from one-sided differences of DFT's forces, less the potential's estimate of their anharmonic error. A solute X has the chemical potential of X(H₂O)₁₂, less that of (H₂O)₁₂ at a twelfth of the liquid's concentration. One minimum so stands for the liquid's many arrangements. Bound waters may come off as it relaxes, which leaves more than 12 outer ones, and those further ones are subtracted at water's own chemical potential. The solute's conformation isn't searched again among the waters, so it may keep an inner hydrogen bond that they would really open. A free ligand, or an ion with only water's ligands, usually has the mean of two or three independent searches. Any CCSD(T) value with outer waters is ωB97M-V's, plus what CCSD(T) changes in the reaction without them, in which each proton is for this counted as H₃O⁺ less H₂O. There is none if a species has another form among the waters.", "free_energies": "All methods share the terms for nuclear motion: a rigid rotor with B3LYP-D4's unscaled harmonic vibrations, from differences of its forces, with Grimme's free-rotor entropy for modes under about 100 cm⁻¹. Small imaginary wavenumbers, which waters' nearly free turns often give, count as real. The terms include the spin's multiplicity and the symmetry number, which for a complex and its clusters is that of its donors on the nearest ideal polyhedron, halved if it's chiral and its ligand isn't. A linear complex has the whole molecule's, if that is larger. Other forms, conformers and orbital degeneracy aren't counted. Solutes are at 1 mol/L, and water is the pure liquid.", "stand_ins": "So it searched again, with a closed-shell element standing in for the centre, for the outer waters of [VOF(OH)(H₂O)₃]⁺. DFT relaxed both results with the real element, and the second was taken if it was clearly lower or a new form.", "energies": "Final energies are single points by PySCF, in the def2-TZVPD basis with density fitting, in SMD's continuum of water at 25 °C, with SMD18's radii for Br and I and at least 2 Å for each metal. Elements past Kr have def2's scalar-relativistic core potentials, and there is no other relativity, no spin–orbit coupling and no counterpoise correction. The second continuum is C-PCM, with 1.2 times the van der Waals radii (1.32 Å for H, and at least 2.4 Å for metals) and no surface tensions. The values in a vacuum are on the same structures. There most ions with two or more negative charges don't bind their last electrons, which only the basis holds in. Open shells are unrestricted. Several fillings of the centre's open shell were tried where its levels lie close.", "water": "With outer waters, a water molecule's chemical potential is the step from (H₂O)₁₂ to (H₂O)₁₃, by the means of about 16 searches of each. Without them, it's that of one molecule in the continuum, at 55.34 mol/L.", "electrons": "The electron is at the standard hydrogen electrode, with H₂ gas at 1 bar calculated in the same method.", "properties": "Charges, spins and Wiberg's bond orders are of ωB97M-V's orbitals in SMD, in intrinsic atomic orbitals that are built on the free atoms' Hartree–Fock orbitals. The frontier levels are that calculation's too, where the lowest empty one is often a diffuse state, and the dipole is about the centre of mass.", "tests": "Of 464 species that were searched again with twice the starts, 13 came out over 14 kJ/mol lower with outer waters, which is 2.5 powers of ten in a constant, and 13 as much higher. The largest fall was 25 kJ/mol. Of 925 searches of outer waters on ions that had several, 1 ended over 25 kJ/mol above their middle one, or the lower of two. Such a stray is left out, but wouldn't be noticed in a complex with a ligand, which nearly always has only one. In 189 reactions with no outer waters, ωB97M-V/def2-QZVPPD was 2.9 kJ/mol from the main method on average (4.2% of their free energies' mean size). In 189 reactions with no outer waters, ωB97M-V by Psi4 was 0.9 kJ/mol from the main method on average (1.3% of their free energies' mean size).", "runs": "The runs below include those on rival forms, whose warnings needn't apply to the forms that are used."}, "results": [{"model": "with 12 outer waters", "equation": "[VOF(OH)(H₂O)₃]⁺ + H⁺ + e⁻ ⇌ [VOF(H₂O)₄]⁺", "known_error": "Against 76 potentials that were measured, or follow from measured constants, ωB97M-V's values with 12 outer waters were 0.20 V off on average (34% of their mean size), with a mean error of +0.12. The other methods' average misses were: PBE0-D3(BJ) 0.19, r²SCAN-D4 0.31, CCSD(T) 0.08 (on 12). Between like-charged cases that differ only in the ion or the ligand, the 104 changes were off by 35% of their measured mean size, and 96% of the 83 of 0.2 V or more had the right sign. Within one oxidation state, the 46 changes were off by 14% of their measured mean size, and 100% of the 35 of 0.2 V or more had the right sign. The check of ωB97M-V, whose marks were 0.3 V, 50% and 85%, was passed. For the 6 with this case's charges, the mean error was +0.16, with a standard deviation of 0.28. Too few have this ion or this ligand to give an error for those.", "scatter": "Independent searches of one solute's outer waters scatter by about 6 kJ/mol, which here is a standard deviation of about 0.08 in the value.", "standard potential against the hydrogen electrode, in V": {"ωB97M-V": 1.49, "PBE0-D3(BJ)": 1.29, "r²SCAN-D4": 0.67}, "agreement": "The 3 methods agree in sign, and span 0.82, or 55% of ωB97M-V's value. They share the structures and the model of the water, whose errors aren't in that spread."}, {"model": "with no outer waters", "equation": "[VOF(OH)(H₂O)₃]⁺ + H⁺ + e⁻ ⇌ [VOF(H₂O)₄]⁺", "known_error": "Against 76 potentials that were measured, or follow from measured constants, ωB97M-V's values with no outer waters were 0.47 V off on average (83% of their mean size), with a mean error of +0.43. The other methods' average misses were: PBE0-D3(BJ) 0.36, r²SCAN-D4 0.27, LC-ωPBE-D3(BJ) 0.44, CCSD(T) 0.29 (on 12). Between like-charged cases that differ only in the ion or the ligand, the 104 changes were off by 29% of their measured mean size, and 99% of the 83 of 0.2 V or more had the right sign. Within one oxidation state, the 46 changes were off by 18% of their measured mean size, and 100% of the 35 of 0.2 V or more had the right sign. The check of ωB97M-V, whose marks were 0.3 V, 50% and 85%, was missed. For the 6 with this case's charges, the mean error was +0.26, with a standard deviation of 0.21. Too few have this ion or this ligand to give an error for those.", "standard potential against the hydrogen electrode, in V": {"ωB97M-V": 1.47, "PBE0-D3(BJ)": 1.3, "r²SCAN-D4": 0.68, "LC-ωPBE-D3(BJ)": 1.47}, "agreement": "The 4 methods agree in sign, and span 0.79, or 54% of ωB97M-V's value. They share the structures and the model of the water, whose errors aren't in that spread.", "in_another_continuum": {"ωB97M-V in C-PCM": 1.48}}], "change_per_unit_of_pH_V": -0.059, "free_energy's_parts_kJ_per_mol, with H₂ as the reductant": {"ωB97M-V energy in a vacuum": -164.7, "ωB97M-V SMD solvation": 0.1, "B3LYP-D4 nuclear motion, with spin and symmetry": 22.3, "total with no outer waters": -142.3, "ωB97M-V change to the model with outer waters": -1.4, "total with 12 outer waters": -143.7}, "species": [{"species": "[VOF(OH)(H₂O)₃]⁺", "spin": "singlet", "coordination_number": 6, "shape": "distorted octahedral", "opposite_each_other": ["F and H₂O", "H₂O and O", "H₂O and OH"], "bonds_to_the_centre": [{"donor": "F", "B3LYP-D4_lengths_Å": [1.776], "ωB97M-V_bond_orders": [0.73]}, {"donor": "O", "B3LYP-D4_lengths_Å": [1.564], "ωB97M-V_bond_orders": [2.17]}, {"donor": "OH", "B3LYP-D4_lengths_Å": [1.762], "ωB97M-V_bond_orders": [1.09]}, {"donor": "H₂O", "B3LYP-D4_lengths_Å": [2.082, 2.097, 2.288], "ωB97M-V_bond_orders": [0.32, 0.32, 0.16]}], "ωB97M-V_charges_e": {"V": 1.54, "F": -0.49, "H₂O, on average": 0.18, "OH": -0.23, "O": -0.35}, "most_positive_proton": {"on": "O", "ωB97M-V_charge_e": 0.453, "B3LYP-D4_bond_length_Å": 0.973}, "ωB97M-V_levels_eV": {"highest filled": -12.195, "lowest empty": -1.416}, "ωB97M-V_dipole_D": 14.07, "ωB97M-V_SMD_solvation_energy_kJ_per_mol": -392.2, "B3LYP-D4_zero_point_energy_kJ_per_mol": 248.7, "symmetry_number": 0.5, "searched": {"relaxations by the learned potential": 264, "constitutions ranked by DFT": 15, "forms that DFT began to relax": 6}, "other_forms": [{"form": "[VOF(OH)(H₂O)₂]⁺", "spin": "singlet", "shape": "trigonal bipyramidal", "donors": {"F": 1, "OH": 1, "H₂O": 2, "O": 1}, "free_energy_above_it_with_no_outer_waters_kJ_per_mol": {"ωB97M-V": 10.9, "PBE0-D3(BJ)": 7.5, "r²SCAN-D4": 15.5, "LC-ωPBE-D3(BJ)": 6.3}}], "B3LYP-D4_harmonic_wavenumbers_cm⁻¹": "96 137 149 158 164 177 219 239 251 266 273 308 324 342 351 404 473 493 517 563 632 681 712 749 789 1082 1554 1577 1596 3697 3714 3725 3750 3795 3796 3829", "B3LYP-D4_atoms_Å": "V 0.000 0.000 0.000; F -0.974 -0.236 -1.467; O -1.037 2.038 -0.093; O 0.564 0.839 1.837; O 1.449 0.741 -0.676; O 0.518 -1.439 0.325; O -1.763 -0.284 1.070; H -1.262 2.358 -0.982; H -0.622 2.788 0.363; H 1.182 1.589 1.776; H -0.142 1.114 2.448; H 1.379 1.685 -0.920; H -1.736 -0.824 1.879; H -2.265 0.525 1.273", "its_clusters_with_outer_waters": [{"hydrogen_bonds_given_to_the_outer_waters": 7, "hydrogen_bonds_taken_from_them": 3, "ωB97M-V_charge_on_them_e": 0.5, "B3LYP-D4_bonds_to_the_centre_Å": {"F": [1.822], "O": [1.572], "OH": [1.751], "H₂O": [1.993, 2.071, 2.4]}, "ωB97M-V_chemical_potential_less_that_with_no_outer_waters_kJ_per_mol": -30.2}], "the_first_cluster's_B3LYP-D4_atoms_Å": "V 0.000 0.000 0.000; F -1.415 0.518 -1.024; O -0.637 2.035 1.102; O 1.081 -0.124 1.670; O 1.222 0.982 -0.780; O 0.333 -1.422 -0.581; O -1.474 -0.755 1.243; H -0.997 2.699 0.466; H 0.140 2.484 1.505; H 1.928 0.423 1.755; H 0.655 -0.192 2.583; H 1.241 2.003 -0.741; H -1.213 -1.570 1.765; H -1.868 -0.132 1.908; O -2.260 2.416 -2.811; H -3.217 2.354 -2.954; H -2.029 1.624 -2.286; O 0.015 -0.349 4.048; H 0.620 0.015 4.747; H -0.778 0.225 4.007; O -1.350 3.951 -0.763; H -1.788 3.528 -1.543; H -1.848 4.758 -0.565; O 2.896 4.282 -2.950; H 2.452 4.209 -3.810; H 3.232 5.192 -2.926; O 1.344 3.570 -0.829; H 1.863 3.879 -1.612; H 0.412 3.874 -0.938; O 1.667 3.471 1.837; H 1.681 3.722 0.881; H 1.696 4.297 2.342; O 3.250 1.285 1.937; H 3.682 1.188 1.054; H 2.822 2.177 1.943; O -2.178 1.090 3.091; H -1.734 1.693 2.447; H -3.064 1.447 3.253; O 4.112 0.430 4.384; H 4.832 0.999 4.697; H 3.888 0.767 3.483; O 4.024 0.766 -0.644; H 3.070 0.748 -0.872; H 4.392 1.492 -1.171; O -0.669 -2.715 2.836; H -0.397 -2.036 3.494; H -1.380 -3.219 3.262; O 1.800 0.617 5.831; H 1.897 0.057 6.616; H 2.669 0.555 5.358"}, {"species": "[VOF(H₂O)₄]⁺", "spin": "doublet", "spins_tried": ["doublet"], "ωB97M-V_⟨S²⟩": 0.766, "coordination_number": 6, "shape": "distorted octahedral", "opposite_each_other": ["F and H₂O", "H₂O and H₂O", "H₂O and O"], "bonds_to_the_centre": [{"donor": "F", "B3LYP-D4_lengths_Å": [1.846], "ωB97M-V_bond_orders": [0.58]}, {"donor": "O", "B3LYP-D4_lengths_Å": [1.585], "ωB97M-V_bond_orders": [2.09]}, {"donor": "H₂O", "B3LYP-D4_lengths_Å": [2.065, 2.091, 2.11, 2.278], "ωB97M-V_bond_orders": [0.33, 0.31, 0.28, 0.16]}], "ωB97M-V_charges_e": {"V": 1.47, "F": -0.62, "H₂O, on average": 0.17, "O": -0.52}, "ωB97M-V_spin_on_the_centre": 1.11, "most_positive_proton": {"on": "O", "ωB97M-V_charge_e": 0.448, "B3LYP-D4_bond_length_Å": 0.972}, "ωB97M-V_levels_eV": {"highest filled": -10.184, "lowest empty": 0.2}, "ωB97M-V_dipole_D": 13.73, "ωB97M-V_SMD_solvation_energy_kJ_per_mol": -392.1, "B3LYP-D4_zero_point_energy_kJ_per_mol": 274.9, "symmetry_number": 1, "searched": {"relaxations by the learned potential": 396, "constitutions ranked by DFT": 20, "forms that DFT began to relax": 14}, "other_forms": [{"form": "[VOF(H₂O)₃]⁺", "spin": "doublet", "shape": "square pyramidal", "donors": {"F": 1, "O": 1, "H₂O": 3}, "free_energy_above_it_with_no_outer_waters_kJ_per_mol": {"ωB97M-V": 9.5, "PBE0-D3(BJ)": 4.7, "r²SCAN-D4": 10.3, "LC-ωPBE-D3(BJ)": 4.4}}], "B3LYP-D4_harmonic_wavenumbers_cm⁻¹": "37 85 123 131 135 138 168 175 193 198 219 245 257 267 344 365 383 395 447 452 492 546 571 671 674 688 1039 1575 1578 1584 1593 3727 3730 3738 3756 3802 3803 3810 3831", "B3LYP-D4_atoms_Å": "V 0.000 0.000 0.000; F 0.107 1.404 1.194; O -0.098 1.704 -1.509; O 2.027 0.259 -0.443; O -0.332 -0.970 -1.845; O 0.213 -1.337 0.824; O -2.054 0.175 0.131; H -0.329 -1.941 -1.802; H 2.512 -0.544 -0.697; H -0.655 1.608 -2.299; H -2.395 0.974 0.567; H -2.571 0.059 -0.684; H 2.199 0.913 -1.143; H 0.257 -0.733 -2.582; H -0.345 2.558 -1.119", "its_clusters_with_outer_waters": [{"hydrogen_bonds_given_to_the_outer_waters": 8, "hydrogen_bonds_taken_from_them": 3, "ωB97M-V_charge_on_them_e": 0.5, "B3LYP-D4_bonds_to_the_centre_Å": {"F": [1.89], "O": [1.591], "H₂O": [2.027, 2.058, 2.105, 2.31]}, "ωB97M-V_chemical_potential_less_that_with_no_outer_waters_kJ_per_mol": -31.6}], "the_first_cluster's_B3LYP-D4_atoms_Å": "V 0.000 0.000 0.000; F 0.265 1.341 1.305; O 0.487 1.664 -1.527; O 2.013 -0.235 -0.035; O -0.165 -1.017 -1.836; O -0.385 -1.292 0.845; O -1.915 0.713 -0.244; H 0.118 -1.973 -1.750; H 2.426 -0.762 -0.776; H -0.287 2.033 -2.018; H -2.071 1.704 -0.174; H -2.332 0.443 -1.093; H 2.596 0.562 0.136; H 0.423 -0.649 -2.554; H 1.005 2.442 -1.210; O 3.022 -1.636 -2.066; H 4.003 -1.682 -2.169; H 2.677 -1.063 -2.786; O 0.425 0.700 -5.970; H 0.521 1.634 -6.210; H -0.550 0.560 -5.861; O -0.119 3.954 1.219; H -0.141 4.394 2.082; H 0.015 2.991 1.397; O -1.708 2.566 -2.915; H -2.172 1.713 -3.031; H -1.556 2.906 -3.810; O 3.550 1.872 0.438; H 4.389 1.831 -0.046; H 3.065 2.643 0.059; O -2.365 3.321 -0.277; H -2.132 3.374 -1.225; H -1.603 3.706 0.214; O 0.980 -3.406 -1.629; H 0.836 -4.018 -2.367; H 1.837 -2.956 -1.825; O 1.541 0.130 -3.563; H 1.159 0.358 -4.449; H 1.373 0.902 -2.981; O 5.755 -1.807 -2.235; H 6.067 -2.336 -2.987; H 6.187 -0.946 -2.350; O -2.588 -0.176 -2.819; H -1.783 -0.699 -2.595; H -3.336 -0.791 -2.767; O 1.899 3.807 -0.567; H 2.102 4.582 -1.112; H 1.232 4.093 0.104; O -2.233 0.169 -5.600; H -2.395 0.064 -4.635; H -2.821 0.889 -5.875"}], "run_times": ["a search by a learned potential (OrbMol-v2, with a cheap continuum), with single points by B3LYP-D4 in C-PCM water in PySCF, 3 runs (3 to 18 atoms): 18 to 183 s each on 8 vCPUs (AMD EPYC).", "relaxation of the likeliest forms by B3LYP-D4 in C-PCM water, in PySCF, 4 runs (12 to 15 atoms): 150 to 625 s each on 8 vCPUs (AMD EPYC).", "a search by a learned potential (OrbMol-v2, with a cheap continuum), with single points and forces by B3LYP-D4 in C-PCM water in PySCF, 3 runs (15 to 17 atoms): 151 to 254 s each on 8 vCPUs (AMD EPYC).", "relaxation of the likeliest forms by B3LYP-D4 in C-PCM water, in PySCF (3 atoms): 17 s on 4 vCPUs (AMD EPYC).", "vibrations by B3LYP-D4 in C-PCM water, in PySCF, 3 runs (2 to 11 atoms): 5 to 247 s each on 4 vCPUs (AMD EPYC).", "def2-TZVPD single points in PySCF, in four functionals in SMD water, and in ωB97M-V also in C-PCM and a vacuum, 9 runs (2 to 15 atoms): 5 to 811 s each on 4 vCPUs (AMD EPYC, Intel Xeon).", "vibrations by B3LYP-D4 in C-PCM water, in PySCF, 3 runs (12 to 15 atoms): 137 to 310 s each on 16 vCPUs (AMD EPYC).", "a search for forms with more bound waters by a learned potential (OrbMol-v2, with a cheap continuum), with single points by B3LYP-D4 in C-PCM water in PySCF (17 atoms): 36 s on 8 vCPUs (Intel Xeon).", "a search of outer waters by a learned potential (OrbMol-v2, with a cheap continuum), 2 runs (50 to 51 atoms): 1,141 to 1,500 s each on 32 vCPUs (AMD EPYC).", "relaxation with outer waters by B3LYP-D4 in C-PCM water, in PySCF, 3 runs (50 to 51 atoms): 634 to 1,122 s each on 16 vCPUs (AMD EPYC).", "a search of outer waters by a learned potential (OrbMol-v2, with a cheap continuum), with a closed-shell stand-in for the centre (50 atoms): 1,424 s on 32 vCPUs (AMD EPYC).", "vibrations with outer waters by B3LYP-D4 in C-PCM water, in PySCF, 5 runs (50 to 51 atoms): 1,185 to 1,528 s each on 32 vCPUs (AMD EPYC, Intel Xeon).", "def2-TZVPD single points in PySCF, in three functionals in SMD water, 2 runs (50 to 51 atoms): 1,252 to 1,540 s each on 16 vCPUs (AMD EPYC, Intel Xeon).", "relaxation by B3LYP-D4 in C-PCM water, in PySCF (2 atoms): 17 s on 4 vCPUs (AMD EPYC)."]}